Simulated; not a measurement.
{"formula": "Sc2CrTeO8", "space_group": "Cmmm", "property": "lattice thermal conductivity", "of": {"temperature_K": 600}, "method": {"name": "the phonons' Boltzmann equation with three-phonon, four-phonon and isotope scattering but none by spins, and wave-like tunnelling between branches, on forces from r²SCAN", "program": "The DFT code, phono3py 4.13 and FourPhonon 1.3, with our own scripts for the force constants", "known_error": "In our test of r²SCAN near 300 K on 44 crystals that are bonded in three dimensions, it lay typically 13% above single crystals' measured values and 50% above polycrystals', and one in ten was off by a factor of 2. None of those was a metal or a magnet, or held hydrogen."}, "notes": ["The crystal is taken as perfectly ordered, and any mixing of its elements on one kind of site, as in a solid solution, would usually lower the conductivity, and greatly if their masses differ widely.", "The conductivity is a mean over directions, for the perfect lattice as it is at 0 K, whether or not that survives to this temperature.", "The force constants were fitted to the forces in 58 randomly displaced supercells, with Born charges found by perturbation theory with PBEsol+U, on the crystal as relaxed in that, with a U of 2.8 eV on Cr.", "The forces are those of the antiferromagnetic state that was calculated, at 0 K. Heat that the spins carry is left out, and so is their scattering of phonons. That scattering would lower the lattice's part, above all where the spins are disordered. In our test at 300 K, MnF₂, MnO and MnTe, and NiO and Fe₂O₃ with a U, came out at 0.7 to 1.4 times their measured conductivities, but Cr₂O₃ at 3.4 times.", "The strongest bonds set the cubic forces' share, which says little of a loosely held atom.", "The carriers' medians are weighted by the heat that each mode carries, and that of the free path needn't be the product of the other two. These medians follow whichever modes still carry the heat, so more scattering can raise them.", "Branches are counted from the lowest at each wavevector.", "The phonons' mesh has 686 wavevectors, and a listed mode's share of the heat is that of all its equivalent wavevectors together. The modes nearest Γ also stand for the longer waves that the mesh misses, so their shares, and those of the lowest frequencies, depend on the mesh.", "Tunnelling between branches is in the conductivity, and is left out of the shares of the heat and of the medians.", "An element's sites are numbered in the order in which the structure lists them.", "The heat capacity and the diffusivity too are the vibrations' alone.", "Wavevectors q are in the reciprocal axes of the conventional cell.", "The values leave out spin–orbit coupling.", "The remaining notes are on the crystal's structure and ground state.", "r²SCAN can choose the wrong magnetic order, or give one to a crystal that really has none."], "caution": "The crystal's structure or ground state is in some doubt; see the notes after the results.", "values": {"conductivity_W_per_m_K": 8.4, "conductivity_by_axis_W_per_m_K": {"a": 8.7, "b": 6.2, "c": 10}, "isotopically_pure_conductivity_W_per_m_K": 8.4, "conductivity_in_100_nm_grains_W_per_m_K": 6.3, "conductivity_by_axis_within_one_100_nm_grain_W_per_m_K": {"a": 6.3, "b": 4.7, "c": 8.0}, "frequency_below_which_heat_is_carried_in_100_nm_grains_cm-1": {"50%": 117, "90%": 330}, "percent_of_heat_by_the_lowest_three_branches_in_100_nm_grains": 65, "lattice_thermal_diffusivity_mm2_per_s": 2.5, "isochoric_heat_capacity_MJ_per_m3_K": 3.37, "heat_carriers": {"median_free_path_nm": 20, "median_speed_km_per_s": 4.1, "median_lifetime_ps": 4.5, "percent_of_heat_capacity_that_carries_half_the_heat": 1.1}, "frequency_below_which_heat_is_carried_cm-1": {"50%": 99, "90%": 288}, "percent_of_heat_by_frequency_cm-1": {"0 to 50": 17, "50 to 100": 34, "100 to 150": 24, "150 to 200": 7, "200 to 250": 6, "250 to 300": 4, "300 to 350": 3, "350 to 400": 2, "over 400": 4}, "percent_of_heat_by_branch": {"1": 31, "2": 24, "3": 19, "4": 3, "5": 2, "6": 2, "7 to 36": 19}, "modes_that_carry_the_most_heat": [{"branch": 3, "at": "q = (0, 0, 1/7)", "equivalent_wavevectors": 2, "frequency_cm-1": 70, "speed_km_per_s": 8.9, "lifetime_ps": 17, "percent_of_heat": 3.0}, {"branch": 1, "at": "q = (1/7, 0, 0)", "equivalent_wavevectors": 2, "frequency_cm-1": 22, "speed_km_per_s": 3.0, "lifetime_ps": 140, "percent_of_heat": 2.7}, {"branch": 3, "at": "q = (1/7, 1/7, 1/7)", "equivalent_wavevectors": 8, "frequency_cm-1": 103, "speed_km_per_s": 8.1, "lifetime_ps": 5.4, "percent_of_heat": 2.4}, {"branch": 1, "at": "q = (0, 1/7, 0)", "equivalent_wavevectors": 2, "frequency_cm-1": 20, "speed_km_per_s": 2.9, "lifetime_ps": 130, "percent_of_heat": 2.2}, {"branch": 3, "at": "q = (1/7, 1/7, 0)", "equivalent_wavevectors": 4, "frequency_cm-1": 75, "speed_km_per_s": 8.5, "lifetime_ps": 8.0, "percent_of_heat": 2.1}, {"branch": 1, "at": "q = (0, 1/7, 1/7)", "equivalent_wavevectors": 4, "frequency_cm-1": 48, "speed_km_per_s": 5.0, "lifetime_ps": 21, "percent_of_heat": 1.9}, {"branch": 3, "at": "q = (0, 1/7, 1/7)", "equivalent_wavevectors": 4, "frequency_cm-1": 81, "speed_km_per_s": 7.6, "lifetime_ps": 8.6, "percent_of_heat": 1.9}, {"branch": 2, "at": "q = (0, 0, 1/7)", "equivalent_wavevectors": 2, "frequency_cm-1": 44, "speed_km_per_s": 5.5, "lifetime_ps": 26, "percent_of_heat": 1.8}], "heat_capacity_weighted_anharmonic_linewidth_percent_of_frequency": 3.0, "cubic_forces_at_classical_thermal_displacements_percent_of_harmonic": 20, "four_phonon_percent_of_heat_carrying_phonons_scattering": 7, "tunnelling_percent_of_conductivity": 9}, "structure": {"cell": {"a": 6.495, "b": 6.762, "c": 6.156}, "sites": [["Sc", "4k", 0, 0, 0.2443], ["Cr", "2b", 0.5, 0, 0], ["Te", "2c", 0.5, 0, 0.5], ["O", "4g", 0.2166, 0, 0], ["O", "4h", 0.2075, 0, 0.5], ["O", "8n", 0, 0.316, 0.2559]], "relaxed_in": "r²SCAN", "starting_structure": "a calculated one from the Alexandria database"}, "ground_state": {"method": "r²SCAN", "program": "dft", "energy_above_hull_meV_per_atom": 76, "magnetic_order": "antiferromagnetic"}, "notes_on_the_results": {"notes": ["The conductivity would be 7% higher without four-phonon scattering, and 1% higher in the relaxation-time approximation.", "Our own correction for the longest sound waves, which phono3py's mesh samples poorly, gives 12% of the conductivity.", "The grains' walls are taken to scatter every phonon. The conductivity in grains includes 0.80 W/(m K) of tunnelling, which was calculated again with the walls' scattering added to the modes' widths. The values by axis within one grain include tunnelling.", "Tunnelling isn't calculated again for the mean values without four-phonon scattering and with one isotope of each element, but is held at 0.79 W/(m K).", "By the fitted force constants, the lowest optical mode at Γ is 122 cm⁻¹, with 100% of its kinetic energy on O (43% on O3 and 37% on O2); and the lowest mode of the waves that double the cell, at q = (0, 0, 1/2), is 78 cm⁻¹, moving the atoms mostly along b, with 56% of its kinetic energy on Te, 25% on Sc and 18% on O (12% on O3). A mode can be low because its atoms are heavy, so these shares needn't show which atom is held most loosely.", "A separate calculation of its harmonic spectrum, by frozen waves, found no imaginary mode at its own wavevectors.", "The remaining notes are on the crystal's structure and ground state.", "Without a U, the gap in r²SCAN of a compound with moments on an open d shell can be several times too narrow."]}, "run_times": {"this_property": ["Drawing of randomly displaced supercells: 2 s on 4 vCPUs (AMD EPYC).", "r²SCAN single point, 62 runs (spin-polarised): from 40 s (72 atoms, 9 k-points) to 3.6 min (120 atoms, 12 k-points) on 16 vCPUs (AMD EPYC), summing to 98 min.", "PBEsol+U single point, 4 runs (24 atoms, spin-polarised): from 9 s (3×3×3 k-mesh, light settings) to 13 s (32 k-points) on 4 vCPUs (AMD EPYC), summing to 43 s.", "PBEsol+U single point, 2 runs (24 atoms, spin-polarised): 7 s (147 k-points) and 12 s (192 k-points) on 16 vCPUs (AMD EPYC).", "PBEsol+U search for the lowest filling of the orbitals, 2 runs (24 atoms, 16 k-points, spin-polarised, light settings): 12 to 61 s each on 4 vCPUs (AMD EPYC).", "PBEsol+U relaxation (24 atoms, 72 k-points, spin-polarised, 5 steps): 12 s on 16 vCPUs (AMD EPYC).", "PBEsol+U single point with band energies, 2 runs (24 atoms, 147 k-points, spin-polarised): 14 s (bands at 34 k-points) and 22 s (bands at 97 k-points) on 16 vCPUs (AMD EPYC).", "PBEsol+U DFPT permittivity and Born charges with their ground state (24 atoms, 147 k-points, further k-points of its own for the field's response, spin-polarised): 96 s on 16 vCPUs (AMD EPYC).", "phono3py and FourPhonon, phonon Boltzmann transport with three-phonon scattering and randomly sampled four-phonon processes, after a fit of force constants to given forces (12 atoms, 686 three-phonon q-points): 4.0 min on 16 vCPUs (AMD EPYC).", "Together these used 28 vCPU-hours."]}}